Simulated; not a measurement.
{"title": "On fluorinated α-Al₂O₃(0001), with 10.2 F per nm², one Al atom takes 2 H in exchange for the surface's halide", "sort": "ligand exchange", "process": "A model of a step in thermal atomic layer etching. Materials and reagents are varied systematically, so this pair needn't be a known or workable etch.", "surface": "fluorinated α-Al₂O₃(0001), with 10.2 F per nm². The reacting atom is one of the top Al atoms, chosen for its bonds to F. As prepared it has 2 O and 2 F as neighbours, of which 1 F is terminal. But the starting surface here is a rebuilt form that a search found, 0.97 eV below the prepared one in r²SCAN+rVV10, in which the Al atom has moved 5.5 Å and has 3 F and 3 O as neighbours.", "notation": "Each energy is that of its equation's right side less the left, so it's negative where energy is released. What isn't in square brackets is a gas.", "series": [{"series": "On fluorides and fluorinated surfaces, a metal atom takes 2 H in exchange for the surface's halide", "what_changes": "the surface", "here": "fluorinated α-Al₂O₃(0001), with 10.2 F per nm²"}, {"series": "On surfaces of Al₂O₃ that end in a halide, a metal atom takes 2 H in exchange for the surface's halide", "what_changes": "the face or the site", "here": "fluorinated α-Al₂O₃(0001), with 10.2 F per nm²"}, {"series": "On fluorinated α-Al₂O₃(0001), with 10.2 F per nm², one Al atom takes 2 of an anionic ligand in exchange for the surface's halide", "what_changes": "the ligand", "here": "H"}, {"series": "On fluorinated α-Al₂O₃(0001), with 10.2 F per nm², one Al atom takes one H after another", "what_changes": "their number", "here": 2}], "method": {"slab": "The slab was cut from the bulk crystal, with 4 Al–O₃–Al layers, of which the lowest is held. Some of the top layer's O were each exchanged for two F, at places that were sought with the learned potential PET-MAD and ranked in r²SCAN+rVV10. Its back has the same ending, which is held too. For this record DFT relaxed all but the 42 held atoms of the slab's 154 (Al₅₆O₇₀F₂₈), in a periodic cell of 12.58 by 12.58 Å at 120° (1.37 nm²) that is 30 Å high.", "dft": "Plane-wave PAW DFT in our DFT code, with a cutoff of 570 eV (around which the plane waves fade out), the Γ point alone, Gaussian smearing of 0.02 eV and a dipole correction. Each gas is one molecule in a box, at the same cutoff. Structures were converged on r²SCAN+rVV10's own forces, to 0.03 eV/Å unless a doubt says otherwise, by our optimiser, in which a learned potential only chooses the next point. Each energy is then a single point with a search for lower electronic states, magnetic ones included. The values in HSE06-D3(BJ), rev-vdW-DF2, RPBE and ωB97M-V are such single points on r²SCAN+rVV10's structures, and not those methods' own minima or saddles. RPBE has no dispersion term, so can put a state that dispersion binds, as it does a large adsorbed molecule, far too high.", "search": "Each changed surface was searched with the potential PET-MAD-S 1.6, learned from r²SCAN without spin, with D3(BJ) added, in 432 to 672 relaxations from random starts, short hot dynamics, ligands placed anew and hops of anions. Only forms in which every ligand is whole and bonded to the reacting atom, and no other metal atom has moved by over 1.6 Å, were counted. Those counts include a deeper search, from new starts and with more moves of anions, for the starting surface, the surface with 1 H on its Al atom and 1 F fewer, the surface with 2 H on its Al atom and 2 F fewer and the surface without its Al atom and 3 F. The prepared surface stays the start unless DFT puts another form over 0.1 eV lower. A further search began from a form of the state before that DFT had relaxed. The vacancy was also searched without the limit on moves, which found nothing over 0.1 eV below the given form. More starts were then made from these states' forms and their relatives' (with other ligands, or more or fewer, on this slab or a like one), and most were first relaxed and ranked with a second learned potential. Such a start led DFT to the given form of [the starting surface], [the surface with 2 H on its Al atom and 2 F fewer] and [the surface without its Al atom and 3 F]. This record's counts and times leave out that ranking, and the starts that weren't kept. Molecules' shapes and spins were searched with the learned potential OrbMol-v2. DFT relaxed the lowest one or few of each, and its own lowest is given. A lower form may exist."}, "known_errors": ["This sort missed our check against the temperatures at which chlorosilanes and TiCl₄ begin to etch fluoride powders, which tests only an order. Over 17 cases, the energy of an atom's whole removal from one flat face in r²SCAN+rVV10 put 28 of 38 like pairs (74%) in the measured order, where the mark was 75% and chance gives 50%. Those cases rest on seven slabs, and no other ligand or sort of surface was tested.", "A search with twice the effort and another seed led DFT to a form of one of the changed surfaces over 0.1 eV lower in 11 of 46 repeated cases (by up to 1.33 eV). Those repeats were made without any deeper search. On halides, slabs with 1.5 to 2.1 times the atoms changed 12 cases' energies by 0.076 eV on average (2.1% of their mean size), and by at most 0.22. VASP, on the same structures and where it found the same total moments, changed 26 cases' energies by 0.035 eV on average (1.3% of their mean size), and by at most 0.18. A finer k-mesh changed 24 cases' energies by 0.007 eV on average (0.2% of their mean size), and by at most 0.08.", "With two or more ligands on the atom, one search alone can miss a far lower form. ", "Molecules and crystals passed our check of the changes between like cases, against measured or tabulated enthalpies, which include the vibrations that these energies lack. r²SCAN+rVV10's mean errors, with their shares of the enthalpies' mean size, were 0.17 eV (5%) for 19 sublimations of halides, 0.10 eV (9%) for 13 gaseous dimers and adducts, 0.31 eV (33%) for 9 gas reactions that each exchange two to four F for Cl (half of it from InF₃ alone) and 0.33 eV (35%) for 4 reactions that form gaseous acetylacetonates. In the first two groups its values mostly lie above the enthalpies. On r²SCAN+rVV10's structures the four shares were 4, 8, 50 and 52% in HSE06-D3(BJ); 11, 10, 39 and 46% in rev-vdW-DF2; 43, 42, 41 and 53% in RPBE; 4, 5, 35 and 24% in ωB97M-V.", "Energies are electronic ones, extrapolated to no smearing, with no zero-point, thermal or entropy terms and no spin–orbit coupling. They hold for this slab and coverage, and the slab's size wasn't varied for this case.", "These are differences between minima. No barrier was calculated, nor any decomposition of the ligands, and each gas is the one written molecule, though some would condense or form larger ones."], "values": [{"quantity": "energy to take up the last ligand from its acid", "definition": "[the surface with 1 H on its Al atom and 1 F fewer] + H₂ → [the surface with 2 H on its Al atom and 2 F fewer] + HF", "eV": {"r²SCAN+rVV10": 2.33, "HSE06-D3(BJ)": 2.17, "rev-vdW-DF2": 2.24, "RPBE": 2.2, "ωB97M-V": 2.3}, "agreement": "The 4 methods with dispersion agree on the sign, and span 0.16 eV, or 7% of r²SCAN+rVV10's value. RPBE, without dispersion, has the same sign as r²SCAN+rVV10."}, {"quantity": "energy for the atom to leave with its ligands", "definition": "[the surface with 2 H on its Al atom and 2 F fewer] → [the surface without its Al atom and 3 F] + AlH₂F", "eV": {"r²SCAN+rVV10": 3.43, "HSE06-D3(BJ)": 3.36, "rev-vdW-DF2": 3.01, "RPBE": 2.21, "ωB97M-V": 3.22}, "agreement": "The 4 methods with dispersion agree on the sign, and span 0.42 eV, or 12% of r²SCAN+rVV10's value. RPBE, without dispersion, has the same sign as r²SCAN+rVV10."}, {"quantity": "energy for the atom to leave as its plain halide", "definition": "[the starting surface] → [the surface without its Al atom and 3 F] + AlF₃", "eV": {"r²SCAN+rVV10": 4.46, "HSE06-D3(BJ)": 4.29, "rev-vdW-DF2": 3.89, "RPBE": 2.86, "ωB97M-V": 4.3}, "agreement": "The 4 methods with dispersion agree on the sign, and span 0.57 eV, or 13% of r²SCAN+rVV10's value. RPBE, without dispersion, has the same sign as r²SCAN+rVV10."}, {"quantity": "energy of the whole removal from this site", "definition": "[the starting surface] + 2 H₂ → [the surface without its Al atom and 3 F] + AlH₂F + 2 HF", "eV": {"r²SCAN+rVV10": 7.92, "HSE06-D3(BJ)": 7.4, "rev-vdW-DF2": 7.17, "RPBE": 5.95, "ωB97M-V": 7.56}, "agreement": "The 4 methods with dispersion agree on the sign, and span 0.75 eV, or 9% of r²SCAN+rVV10's value. RPBE, without dispersion, has the same sign as r²SCAN+rVV10."}, {"quantity": "dimerisation energy of the product", "definition": "2 AlH₂F → (AlH₂F)₂", "eV": {"r²SCAN+rVV10": -2.07, "HSE06-D3(BJ)": -1.93, "rev-vdW-DF2": -1.78, "RPBE": -1.5, "ωB97M-V": -1.95}, "agreement": "The 4 methods with dispersion agree on the sign, and span 0.29 eV, or 14% of r²SCAN+rVV10's value. RPBE, without dispersion, has the same sign as r²SCAN+rVV10."}, {"quantity": "energy to take up the last ligand from another reagent", "definition": "[the surface with 1 H on its Al atom and 1 F fewer] + SiH₄ → [the surface with 2 H on its Al atom and 2 F fewer] + SiH₃F", "eV": {"r²SCAN+rVV10": 1.18, "HSE06-D3(BJ)": 1.17, "rev-vdW-DF2": 1.14, "RPBE": 1.23, "ωB97M-V": 1.2}, "agreement": "The 4 methods with dispersion agree on the sign, and span 0.06 eV, or 5% of r²SCAN+rVV10's value. RPBE, without dispersion, has the same sign as r²SCAN+rVV10."}, {"quantity": "energy of the whole removal from this site by that reagent", "definition": "[the starting surface] + 2 SiH₄ → [the surface without its Al atom and 3 F] + AlH₂F + 2 SiH₃F", "eV": {"r²SCAN+rVV10": 5.61, "HSE06-D3(BJ)": 5.4, "rev-vdW-DF2": 4.97, "RPBE": 4.0, "ωB97M-V": 5.36}, "agreement": "The 4 methods with dispersion agree on the sign, and span 0.64 eV, or 11% of r²SCAN+rVV10's value. RPBE, without dispersion, has the same sign as r²SCAN+rVV10."}], "notes": ["In the search for the surface with 1 H on its Al atom and 1 F fewer, the learned potential met a form 0.25 eV below its own lowest, in which a ligand was no longer bonded to the reacting atom, and which DFT didn't calculate. That form was passed over, so the state may be metastable.", "With 1 H, 1 of the surface's own F has gone to a new site, and that state's energy includes this, on which the methods can differ much.", "In the search for the surface with 2 H on its Al atom and 2 F fewer, the learned potential met a form 0.60 eV below the given one, in which a ligand was no longer bonded to the reacting atom, and which DFT didn't calculate. That form was passed over, so the state may be metastable.", "With 2 H, a ligand is mainly bonded to a neighbouring Al atom."], "states": {"about": "All of these are r²SCAN+rVV10's, unless a key names another method. An atom's number is its place in the cell, and a bonded neighbour is any atom within about 1.3 times the sum of the covalent radii. A slab's gap and edges are those of the whole thin slab at its k-points, surface states and underside included, so they aren't the material's own. Where a molecule has no bound empty level, its LUMO is a state of its box. The dipole is the whole cell's, and is positive where its positive end is on top. Numbers differ from state to state. Positions are those of the reacting atom, its ligands and their bonded neighbours, or of the atoms around a vacancy, with the vacuum along +z.", "each": [{"state": "the starting surface", "formula": "Al₅₆O₇₀F₂₈", "other_starts_relaxed_by_dft_lie_higher_by_eV": [0.2, 0.27, 0.4, 0.97], "bonded_neighbours_Å": {"Al144": "F136 1.73, F149 1.85, F150 1.91, O127 1.89, O125 1.92, O121 1.93"}, "bonds_that_tie_it_to_the_surface_Å": {"Al144": [1.73, 1.85, 1.89, 1.91, 1.92, 1.93]}, "bader_charges_e": {"Al144": 2.62}, "gap_eV": {"r²SCAN+rVV10": 5.84, "HSE06-D3(BJ)": 6.89}, "band_edges_from_the_vacuum_eV": {"r²SCAN+rVV10": {"highest_filled": -8.89, "lowest_empty": -3.05}, "HSE06-D3(BJ)": {"highest_filled": -9.8, "lowest_empty": -2.9}}, "dipole_e_Å": 0.89, "positions_Å": "O121 10.51 3.51 14.92; O125 9.64 1.13 14.73; O127 12.09 1.51 14.76; F136 9.49 2.67 16.96; Al144 10.77 1.96 16.04; F149 10.54 0.27 16.77; F150 12.40 2.51 16.88"}, {"state": "the surface with 1 H on its Al atom and 1 F fewer", "formula": "Al₅₆HO₇₀F₂₇", "other_starts_relaxed_by_dft_lie_higher_by_eV": [0.03, 0.03, 0.11, 0.54, 0.54], "bonded_neighbours_Å": {"Al144": "H154 1.56, O127 1.91, O125 2.04, O121 2.04, F152 1.94, F136 1.98"}, "bonds_that_tie_it_to_the_surface_Å": {"Al144": [1.91, 1.94, 1.98, 2.04, 2.04]}, "ligands'_bonds_to_metal_atoms_Å": ["H: H154–Al144 1.56"], "rise_from_its_starting_place_Å": 0.17, "bader_charges_e": {"Al144": 2.53, "H154": -0.72}, "gap_eV": {"r²SCAN+rVV10": 5.71, "HSE06-D3(BJ)": 6.55}, "dipole_e_Å": 0.68}, {"state": "the surface with 2 H on its Al atom and 2 F fewer", "formula": "Al₅₆H₂O₇₀F₂₆", "other_starts_relaxed_by_dft_lie_higher_by_eV": [0.57, 0.76, 0.82], "bonded_neighbours_Å": {"Al144": "F149 1.72, H153 1.82, O127 1.86, O125 1.88, O121 1.92"}, "bonds_that_tie_it_to_the_surface_Å": {"Al144": [1.72, 1.86, 1.88, 1.92]}, "ligands'_bonds_to_metal_atoms_Å": ["H: H153–Al143 1.75, H153–Al144 1.82", "H: H154–Al144 2.10, H154–Al145 1.66"], "rise_from_its_starting_place_Å": -0.04, "bader_charges_e": {"Al144": 2.56, "H153": -0.78, "H154": -0.76, "sum over the ligands": -1.54}, "gap_eV": {"r²SCAN+rVV10": 5.05, "HSE06-D3(BJ)": 6.1}, "band_edges_from_the_vacuum_eV": {"r²SCAN+rVV10": {"highest_filled": -8.81, "lowest_empty": -3.76}, "HSE06-D3(BJ)": {"highest_filled": -9.7, "lowest_empty": -3.6}}, "dipole_e_Å": 0.95, "positions_Å": "O121 10.52 3.51 14.93; O125 9.63 1.13 14.71; O127 12.09 1.51 14.77; Al143 9.91 -0.55 15.31; Al144 10.75 1.92 15.99; Al145 13.45 2.42 15.49; F149 9.51 2.63 16.97; H153 10.53 0.27 16.72; H154 12.56 2.51 16.89"}, {"state": "H₂", "formula": "H₂", "bonded_neighbours_Å": {"H1": "H2 0.74"}, "bader_charges_e": {"H1": 0.0, "H2": 0.0}}, {"state": "HF", "formula": "HF", "bonded_neighbours_Å": {"H1": "F2 0.92"}, "bader_charges_e": {"H1": 0.72, "F2": -0.72}}, {"state": "the surface without its Al atom and 3 F", "formula": "Al₅₅O₇₀F₂₅", "other_starts_relaxed_by_dft_lie_higher_by_eV": [0.55, 0.56, 0.66, 0.76, 0.76, 0.93], "bonded_neighbours_Å": {"O125": "Al143 1.69, Al119 1.81, Al106 1.92", "O127": "Al144 1.74, Al113 1.78, Al106 1.87", "O121": "Al141 1.74, Al117 1.78, Al106 1.86", "Al141": "F147 1.64, F134 1.88, O133 1.74, O121 1.74", "Al143": "O125 1.69, O120 1.70, O129 1.71", "F148": "Al144 1.64", "Al119": "O133 1.77, O125 1.81, O88 1.90, O101 1.94, O98 2.00, F136 1.81", "F136": "Al119 1.81, Al110 1.83"}, "gap_eV": {"r²SCAN+rVV10": 5.66, "HSE06-D3(BJ)": 6.65}, "dipole_e_Å": 0.97, "positions_Å": "Al119 8.04 1.61 13.92; O121 10.47 3.60 14.77; O125 9.54 1.13 14.81; O127 12.18 1.55 14.78; F136 6.96 0.37 14.67; Al141 8.96 3.99 15.53; Al143 9.84 -0.53 15.00; F148 13.44 2.67 17.14"}, {"state": "AlH₂F", "formula": "AlH₂F", "bonded_neighbours_Å": {"Al1": "H3 1.57, H2 1.57, F4 1.65"}, "bader_charges_e": {"Al1": 2.37, "H2": -0.74, "H3": -0.74, "F4": -0.89}, "homo_lumo_gap_eV": {"r²SCAN+rVV10": 6.01, "HSE06-D3(BJ)": 6.61}, "positions_Å": "Al1 7.66 8.07 7.95; H2 9.21 8.25 8.05; H3 6.85 7.65 6.67; F4 6.78 8.35 9.32"}, {"state": "AlF₃", "formula": "AlF₃", "bonded_neighbours_Å": {"Al1": "F4 1.63, F3 1.63, F2 1.63"}, "bader_charges_e": {"Al1": 2.6, "F4": -0.87}}, {"state": "(AlH₂F)₂", "formula": "Al₂H₄F₂", "bonded_neighbours_Å": {"Al1": "H3 1.57, H2 1.57, F4 1.82, F8 1.82", "Al5": "H6 1.57, H7 1.57, F8 1.82, F4 1.82"}, "bader_charges_e": {"Al1": 2.41, "Al5": 2.41, "H7": -0.75, "F8": -0.92}}, {"state": "SiH₄", "formula": "SiH₄", "bonded_neighbours_Å": {"Si1": "H2 1.48, H4 1.48, H3 1.48, H5 1.48"}, "bader_charges_e": {"Si1": 2.77, "H5": -0.69}}, {"state": "SiH₃F", "formula": "SiH₃F", "bonded_neighbours_Å": {"Si1": "H3 1.48, H2 1.48, H4 1.48, F5 1.60"}, "bader_charges_e": {"Si1": 2.96, "H4": -0.7, "F5": -0.87}}]}, "run_times": ["r²SCAN+rVV10 relaxation in our DFT code, with the learned potential PET-MAD choosing the steps, 31 runs (150 to 154 atoms): 70 to 509 s each on 16 vCPUs (AMD EPYC, AMD EPYC 9755, Intel Xeon, Intel Xeon 6975P-C).", "r²SCAN+rVV10 single point in our DFT code, with a search for lower electronic states, 30 runs (150 to 154 atoms): 54 to 394 s each on 16 vCPUs (AMD EPYC, AMD EPYC 9755, Intel Xeon, Intel Xeon 6975P-C).", "search for low forms with the learned potential PET-MAD and D3(BJ), 12 runs (150 to 154 atoms): 774 to 7,473 s each on 16 vCPUs (AMD EPYC, Intel Xeon).", "search for low forms with the learned potential PET-MAD and D3(BJ), 2 runs (154 atoms): 2,964 to 3,187 s each on 32 vCPUs (AMD EPYC, Intel Xeon).", "rev-vdW-DF2 single point in our DFT code, with a search for lower electronic states, 5 runs (150 to 154 atoms): 94 to 128 s each on 16 vCPUs (AMD EPYC, AMD EPYC 9755).", "RPBE single point in our DFT code, with a search for lower electronic states, 5 runs (150 to 154 atoms): 49 to 79 s each on 16 vCPUs (AMD EPYC 9755, Intel Xeon).", "HSE06-D3(BJ) single point in our DFT code, with a search for lower electronic states, 5 runs (150 to 154 atoms): 13 to 21 s each on one H100.", "ωB97M-V single point in our DFT code, with a search for lower electronic states, 5 runs (150 to 154 atoms): 31 to 36 s each on one H100.", "search for a molecule's low forms with the learned potential OrbMol-v2, 7 runs (2 to 7 atoms): 13 to 26 s each on 8 vCPUs (AMD EPYC).", "r²SCAN+rVV10 relaxation of a molecule in our DFT code, with the learned potential OrbMol-v2 choosing the steps, 7 runs (2 to 8 atoms): 10 to 37 s each on 16 vCPUs (AMD EPYC, Intel Xeon).", "r²SCAN+rVV10 single point of a molecule in our DFT code, with a search for lower electronic states, 7 runs (2 to 8 atoms): 29 to 121 s each on 8 vCPUs (AMD EPYC, Intel Xeon).", "rev-vdW-DF2 single point of a molecule in our DFT code, with a search for lower electronic states, 7 runs (2 to 8 atoms): 16 to 53 s each on 8 vCPUs (AMD EPYC, Intel Xeon).", "RPBE single point of a molecule in our DFT code, with a search for lower electronic states, 7 runs (2 to 8 atoms): 8 to 23 s each on 8 vCPUs (AMD EPYC, Intel Xeon).", "HSE06-D3(BJ) single point of a molecule in our DFT code, with a search for lower electronic states, 7 runs (2 to 8 atoms): 19 to 56 s each on 8 vCPUs (AMD EPYC, Intel Xeon).", "ωB97M-V single point of a molecule in our DFT code, with a search for lower electronic states, 6 runs (2 to 5 atoms): 63 to 215 s each on 8 vCPUs (AMD EPYC, Intel Xeon).", "a run of our DFT code that needed more memory (8 atoms): 118 s on 8 vCPUs (Intel Xeon).", "ωB97M-V single point of a molecule in our DFT code, with a search for lower electronic states (8 atoms): 86 s on 16 vCPUs (AMD EPYC)."]}